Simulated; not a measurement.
{"formula": "CsLa2CuSe4", "space_group": "Cmcm", "property": "band gap", "method": {"name": "HSE06, without phonons or spin–orbit coupling, but for the values that name the coupling", "program": "dft", "known_error": "In our tests on 80 compounds of Cu or Ag, HSE06 missed the measured gap by 0.35 eV on average, and was usually too narrow."}, "notes": ["Coordinates of k are in the reciprocal axes of the conventional cell."], "structure": {"cell": {"a": 4.308, "b": 15.065, "c": 14.751}, "sites": [["Cs", "4c", 0, 0.104, 0.25], ["La", "8f", 0, 0.3652, 0.0601], ["Cu", "4c", 0, 0.834, 0.25], ["Se", "4a", 0, 0, 0], ["Se", "4c", 0, 0.4201, 0.25], ["Se", "8f", 0, 0.2599, 0.6133]], "relaxed_in": "r²SCAN+rVV10", "starting_structure": "a measured one from the Crystallography Open Database"}, "values": {"band_gap_eV": 1.79, "gap_type": "indirect", "valence_top_at": "zone-boundary point k = (0, 1, 0.5)", "conduction_bottom_at": "zone-boundary point k = (0, 1, 0)", "least_direct_gap_eV": 1.85, "least_direct_gap_at": "zone-boundary point k = (0, 1, 0)", "band_gap_with_spin_orbit_eV": 1.78}, "ground_state": {"method": "r²SCAN+rVV10", "program": "dft", "energy_above_hull_meV_per_atom": 0, "band_gap_eV": 1.18, "magnetic_order": "none"}, "notes_on_the_results": {"notes": ["At their nearest, the two edges' k-points lie 0.21 Å⁻¹ apart.", "The gap with spin–orbit coupling is HSE06's, less the 0.01 eV that the coupling takes from the gap in r²SCAN on this structure."]}, "run_times": {"this_property": ["HSE06 single point with band energies (16 atoms, 40 k-points, bands at 2 k-points): 33 s on 32 vCPUs (AMD EPYC).", "r²SCAN single point, 2 runs (16 atoms): 20 s (24 k-points) and 42 s (80 k-points) on 4 vCPUs (AMD EPYC).", "r²SCAN single point with band energies (16 atoms, 24 k-points, bands at 60 k-points): 17 s on 16 vCPUs (AMD EPYC).", "r²SCAN single point with band energies, 2 runs (16 atoms, 24 k-points): 23 s (bands at 9 k-points) and 35 s (bands at 24 k-points) on 4 vCPUs (AMD EPYC).", "r²SCAN+SOC single point with band energies (16 atoms, 24 k-points, with a search for the band edges over many further k-points): 29 s on 16 vCPUs (AMD EPYC).", "Together these used 38 vCPU-minutes.", "Of these, the runs added for a study of the band edges with spin–orbit coupling (methods run: r²SCAN, r²SCAN+SOC) used 20 vCPU-minutes.", "A calculation may also rest on runs that weren't added for it."]}}